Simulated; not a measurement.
{"formula": "C9H8MgN2O6", "space_group": "Cc", "property": "refractive index and optical absorption", "method": {"name": "r²SCAN+rVV10 by independent particles, moved to HSE06's gap, without excitons, local fields, phonons or spin–orbit coupling", "program": "dft", "known_error": "In our tests on 54 crystals with direct gaps over 1.2 eV, it missed the refractive index measured below the gap by 3% on average, while Abbe numbers were about a quarter too high, and absorption near the edge was often only half the measured."}, "notes": ["Local fields, which are strong in a molecule or a molecular ion, would lower the index most along its bonds, and can halve the birefringence, though they hardly changed a carbonate's.", "Coordinates of k are in the reciprocal axes of the conventional cell.", "The remaining notes are on the crystal's structure and ground state.", "The gap in r²SCAN+rVV10 is typically 20 to 30% too narrow, by our tests."], "structure": {"cell": {"a": 7.484, "b": 18.715, "c": 7.069, "beta": 97.98}, "sites": [["N", "4a", 0, 0.0646, 0], ["N", "4a", 0.2307, 0.3833, 0.4412], ["H", "4a", 0.0196, 0.0915, 0.5027], ["H", "4a", 0.1366, 0.0635, 0.0307], ["H", "4a", 0.1845, 0.1908, 0.3384], ["H", "4a", 0.2376, 0.2587, 0.2285], ["H", "4a", 0.2458, 0.2007, 0.7341], ["H", "4a", 0.3341, 0.1384, 0.6277], ["H", "4a", 0.4224, 0.0311, 0.8463], ["H", "4a", 0.4727, 0.3223, 0.5066], ["Mg", "4a", 0.0179, 0.3077, 0.4787], ["C", "4a", 0.0521, 0.5046, 0.8759], ["C", "4a", 0.0678, 0.4312, 0.86], ["C", "4a", 0.2087, 0.4562, 0.4254], ["C", "4a", 0.2354, 0.3961, 0.9069], ["C", "4a", 0.2509, 0.3166, 0.8896], ["C", "4a", 0.377, 0.4906, 0.4653], ["C", "4a", 0.3919, 0.4354, 0.9657], ["C", "4a", 0.3944, 0.106, 0.2915], ["C", "4a", 0.4064, 0.3735, 0.4839], ["O", "4a", 0.1583, 0.2419, 0.317], ["O", "4a", 0.1522, 0.285, 0.7545], ["O", "4a", 0.2794, 0.1105, 0.4049], ["O", "4a", 0.3335, 0.1613, 0.7525], ["O", "4a", 0.3631, 0.1263, 0.1203], ["O", "4a", 0.3635, 0.2842, 1.0098]], "relaxed_in": "r²SCAN+rVV10", "starting_structure": "a measured one from the Crystallography Open Database"}, "values": {"refractive_index_at_long_wavelengths": 1.75, "electronic_permittivity": 3.07, "refractive_index_at_589_nm": 1.8, "refractive_index_at_589_nm_by_polarisation": {"at 13° from c": 1.58, "at 21° from a": 1.85, "along b": 1.95}, "birefringence_at_long_wavelengths": 0.313, "birefringence_at_589_nm": 0.368, "abbe_number": 21, "onset_of_direct_absorption_at_1_per_μm_eV": 4.53, "onset_above_band_gap_eV": 0.03, "onset_of_direct_absorption_at_10_per_μm_eV": 4.58, "direct_absorption_at_589_nm_per_μm": 0, "efficiency_of_an_ideal_solar_cell_0.5_μm_thick_by_direct_absorption_percent": 0.0}, "ground_state": {"method": "r²SCAN+rVV10", "program": "dft", "energy_above_hull_meV_per_atom": 147, "magnetic_order": "none"}, "notes_on_the_results": {"notes": ["Every transition is moved up by 0.79 eV, which makes the least direct gap 4.53 eV, as in HSE06. The band gap in HSE06 is 4.51 eV, and without phonons nothing is absorbed between the two.", "The transition across r²SCAN+rVV10's least direct gap, at the zone-boundary point k = (0.5, 0.5, 0), is weak: its Kane energy 2|p|²/m is 0.37 eV, as a mean over polarisations. The first transition at that point whose mean Kane energy is 1 eV or more lies 0.28 eV higher. But absorption is strong just above that gap, so the transition across the least direct gap doesn't describe the edge.", "Some polarisation reaches 1 per μm at 4.53 eV, and at 4.67 eV all of them do, a spread of 0.13 eV. The first polarisation lies at 24° from a and the last at 15° from c, 88° apart.", "Up to 12 eV, the mean ε₂, smoothed, has 6 peaks, of which the lowest in energy and the most prominent are 5.9 at 4.9 eV, 4.1 at 5.6 eV, 2.2 at 7.3 eV and 1.9 at 8.8 eV.", "The onsets share the error of HSE06's gap. In our tests on crystals other than halides to which it gave 4 to 6 eV, HSE06 missed 14 measured band gaps by 0.4 eV on average, nearly always too narrow, and 28 edges of absorption by as much, either way."]}, "run_times": {"this_property": ["HSE06 single point with band energies (52 atoms, 12 k-points, bands at 4 k-points): 55 s on 16 vCPUs (AMD EPYC).", "r²SCAN+rVV10 single point with independent-particle optics, 2 runs (52 atoms, 36 k-points): 41 s (1 k-point for the optics, 78 empty bands) and 9.6 min (122 empty bands) on 16 vCPUs (AMD EPYC).", "Together these used 3.0 vCPU-hours."]}}